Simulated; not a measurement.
{"formula": "Ta3Mo3N4", "space_group": "P4mm", "property": "plasma frequency and Fermi velocity", "method": {"name": "r²SCAN", "program": "The DFT code and BoltzTraP2 26.3.1", "known_error": "In our tests on 28 metals, its plasma frequencies missed the measured ones by 13% in the median and were mostly too high, most of all in the magnets Fe and FeSn, at 1.7 and 2.6 times the measured."}, "notes": ["BoltzTraP2 interpolated the bands from 7436 irreducible k-points. The sums over the Fermi surface are at 300 K, without spin–orbit coupling. The plasma frequency is Drude's, unscreened. All electrons are taken to have one mean free path λ, which isn't calculated. Correlations that make electrons heavier are left out."], "structure": {"cell": {"a": 3.029, "c": 12.614}, "sites": [["Ta", "1a", 0, 0, 0], ["Ta", "1a", 0, 0, 0.2928], ["Ta", "1b", 0.5, 0.5, 0.5012], ["Mo", "1a", 0, 0, 0.6521], ["Mo", "1b", 0.5, 0.5, 0.1471], ["Mo", "1b", 0.5, 0.5, 0.794], ["N", "1a", 0, 0, 0.4731], ["N", "1a", 0, 0, 0.8213], ["N", "1b", 0.5, 0.5, 0.3242], ["N", "1b", 0.5, 0.5, 0.9701]], "relaxed_in": "r²SCAN", "starting_structure": "a calculated one from the Materials Project"}, "values": {"plasma_frequency_eV": 4.84, "rms_fermi_velocity_1e5_m_per_s": 5.82, "resistivity_times_mean_free_path_1e-16_ohm_m2": 13.3, "lowest_plasma_frequency_eV": 1.26, "highest_plasma_frequency_eV": 5.86, "resistivity_times_mean_free_path_along_best_axis_1e-16_ohm_m2": 9.13, "resistivity_times_mean_free_path_along_worst_axis_1e-16_ohm_m2": 156}, "ground_state": {"method": "r²SCAN", "program": "dft", "energy_above_hull_meV_per_atom": 62, "magnetic_order": "none"}, "notes_on_the_results": {"notes": ["The plasma frequency is 5.86 eV in the ab plane and 1.26 along c, with a root mean square of 4.84. On their own k-mesh, these sums have 0.31 states per eV and atom at the Fermi level.", "The resistivity times λ is 9.13 × 10⁻¹⁶ Ω m² in the ab plane and 156 along c, with a harmonic mean of 13.3."]}, "run_times": {"this_property": ["r²SCAN single point with band energies (10 atoms, 392 k-points, bands at 84 k-points): 26 s on 4 vCPUs (AMD EPYC).", "r²SCAN single point with band energies, 14 runs (10 atoms, 392 k-points): from 11 s (bands at 180 k-points) to 47 s (bands at 1,368 k-points) on 16 vCPUs (AMD EPYC), summing to 6.6 min.", "BoltzTraP2, band interpolation and Boltzmann transport, 5 runs (10 atoms): from 6 s (6 bands, 84 irreducible k-points) to 66 s (7 bands, 2,736 irreducible k-points) on 4 vCPUs (AMD EPYC), summing to 1.7 min.", "BoltzTraP2, band interpolation and Boltzmann transport (10 atoms, 7 bands, 7,436 irreducible k-points): 3.8 min on 32 vCPUs (AMD EPYC).", "Together these used 4.0 vCPU-hours."]}}